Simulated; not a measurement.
{"formula": "Na3Ba2US6", "space_group": "C2/m", "property": "electric field gradients and quadrupole couplings", "method": {"name": "r²SCAN+rVV10", "program": "dft", "known_error": "In our tests on 74 crystals, none a known magnet or with a U, 83 quadrupole couplings lay typically 10% from the measured ones, but small ones can be far off, and in four salts with nearly degenerate d orbitals Fe's Mössbauer splittings were mostly 1.6 to 3 times too large."}, "notes": ["The gradients are for atoms at rest. Vzz is the tensor's principal value of largest size. A coupling is the size of eQVzz/h, for the isotope's tabulated quadrupole moment Q (Stone, IAEA, INDC(NDS)-0833, 2021). A site's number counts its element's sites in the structure's order.", "Spin–orbit coupling is left out, which can move the gradients at and beside U. In our tests it moved some heavy elements' by next to nothing, and Bi's in Bi₂Se₃ by over half.", "The gradients are those of the magnetic state, whose order, uneven filling of the orbitals or slight distortion can give a site a gradient or an asymmetry that the structure's symmetry forbids. Where it makes a site's atoms differ, the largest is given. An NQR line leaves out the hyperfine field of that order, which would split it.", "The remaining notes are on the crystal's structure and ground state.", "A partly filled 5f shell has several states in r²SCAN, and a calculation can end in one that is up to 0.1 eV per atom above the lowest, with another gap and another ranking of the magnetic orders.", "The ground state's moments on uranium are the spins alone, without the orbital moments that spin–orbit coupling brings. The real moments on uranium, and their order, may be quite different, or they may vanish.", "r²SCAN puts the filled 5f levels of uranium too high and the empty ones too low, so the real gap may be much wider than r²SCAN's.", "With spin–orbit coupling a gap in r²SCAN+rVV10 is usually too narrow, so it needn't be nearer the real one than the gap without.", "r²SCAN+rVV10 can choose the wrong magnetic order, or give one to a crystal that really has none."], "values": {"sites": {"Na1": {"Vzz_1e21_V_per_m2": 1.31, "asymmetry": 0.41, "Vzz_axis": "at 87° to its shortest bond (to S)", "isotope": "23Na", "quadrupole_coupling_size_MHz": 3.3, "highest_NQR_line_MHz": 1.7}, "Na2": {"Vzz_1e21_V_per_m2": -0.78, "asymmetry": 0.17, "Vzz_axis": "towards a neighbouring S", "isotope": "23Na", "quadrupole_coupling_size_MHz": 1.97, "highest_NQR_line_MHz": 0.991}, "Ba": {"Vzz_1e21_V_per_m2": 6.97, "asymmetry": 0.44, "isotope": "137Ba", "quadrupole_coupling_size_MHz": 39.8, "highest_NQR_line_MHz": 20.5}, "U": {"Vzz_1e21_V_per_m2": null}, "S1": {"Vzz_1e21_V_per_m2": -1.29, "asymmetry": 0.77, "isotope": "33S", "quadrupole_coupling_size_MHz": 2.16, "highest_NQR_line_MHz": 1.18}, "S2": {"Vzz_1e21_V_per_m2": 1.55, "asymmetry": 0.57, "isotope": "33S", "quadrupole_coupling_size_MHz": 2.6, "highest_NQR_line_MHz": 1.37}}}, "structure": {"cell": {"a": 7.491, "b": 13.095, "c": 6.936, "beta": 111.24}, "sites": [["Na", "2a", 0, 0, 0], ["Na", "4g", 0, 0.3458, 0], ["Ba", "4h", 0, 0.1688, 0.5], ["U", "2d", 0, 0.5, 0.5], ["S", "4i", 0.2855, 0, 0.7268], ["S", "8j", 0.2236, 0.3568, 0.7433]], "relaxed_in": "r²SCAN+rVV10", "starting_structure": "a calculated one from the Alexandria database"}, "ground_state": {"method": "r²SCAN+rVV10", "program": "dft", "energy_above_hull_meV_per_atom": 34, "magnetic_order": "antiferromagnetic"}, "notes_on_the_results": {"notes": ["In 10²¹ V/m², Vzz comes out as −5.46 (asymmetry 0.09) at U. That isn't given as a value, since the f shell may be partly filled, and this calculation can't be relied on for which of its orbitals are filled."]}, "run_times": {"this_property": ["r²SCAN+rVV10 single point with electric field gradients (24 atoms, 60 k-points, spin-polarised): 51 s on 16 vCPUs (Intel Xeon)."]}}